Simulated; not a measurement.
{"formula": "Y4NiAl12", "space_group": "Im-3m", "property": "orbital make-up of the electronic states", "method": {"name": "r²SCAN, with Löwdin's projections of the states", "program": "our DFT code", "known_error": "In our tests on 61 crystals, our DFT code and VASP agreed within 0.05 eV on a centre and 1 point on a share nine times in ten, but another choice of orbitals often changes a share by 10 to 60% of itself, and typically moves a centre by 0.1 eV, or by 0.3 for an early metal's d and 0.7 for a metal's p."}, "notes": ["Our DFT code projects the states on free atoms' orbitals, made orthogonal by Löwdin's method, and our own script averages over energy, so counts and shares are approximate.", "A shell's centre is the mean energy of the middle 80% of its filled states, over all its element's atoms, and its marks are the means around their 10% and 90% points. Its count includes its share of the bonds, so a formally empty shell has one too.", "Energies are from the Fermi level, and states are counted down to −12 eV, or −17 for Y 4d and Al 3p. A shell may have gaps between its marks, so its centre is a mean and needn't be a level. Weight in a distant band can pull a mark far out, and the centre too.", "Densities of states are of both spins, and are converged to about 5%, except beside narrow peaks and in dips. Those at the Fermi level are averaged over about 0.1 eV, so beside a steep edge they take in its tail.", "The rest of the states lies in shells that aren't named, such as most elements' outer s, or in no orbital, as between the atoms. Most metals' empty p shells aren't projected on, so their neighbours' counts and shares take in part of that weight.", "The d shell of Y is wide enough to take in part of the neighbours' states, so its weight in the filled states and at the Fermi level can be too high."], "structure": {"cell": {"a": 8.56}, "sites": [["Y", "8c", 0.25, 0.25, 0.25], ["Ni", "2a", 0, 0, 0], ["Al", "12d", 0.25, 0, 0.5], ["Al", "12e", 0.2822, 0, 0]], "relaxed_in": "r²SCAN", "starting_structure": "a calculated one from the Alexandria database"}, "values": {"filled_shells": {"Y 4d": {"electrons_per_atom": 2.6, "centre_eV": -2.56, "lower_mark_eV": -5.8, "upper_mark_eV": -0.7}, "Ni 3d": {"electrons_per_atom": 8.9, "centre_eV": -2.65, "lower_mark_eV": -3.6, "upper_mark_eV": -1.5}, "Al 3p": {"electrons_per_atom": 2.1, "centre_eV": -3.36, "lower_mark_eV": -7.3, "upper_mark_eV": -1.0}}, "states_at_the_fermi_level_per_eV_per_atom": 0.28, "mean_states_per_eV_per_atom_in_ranges_from_the_fermi_level": {"−1.5 to 0 eV": 0.36, "−0.3 to 0 eV": 0.23, "0 to 0.3 eV": 0.28, "0 to 1.5 eV": 0.38}, "shares_at_the_fermi_level_percent": {"Al 3p": 40, "Y 4d": 38, "Ni 3d": 5, "the rest": 17}, "states_at_the_fermi_level_per_eV_per_atom_of_its_element": {"Y 4d": 0.46, "Ni 3d": 0.23, "Al 3p": 0.16}}, "ground_state": {"method": "r²SCAN", "program": "our DFT code", "energy_above_hull_meV_per_atom": 24, "magnetic_order": "none"}, "notes_on_the_results": {"notes": ["Within 1.5 eV of the Fermi level the density of states, per eV and atom and averaged over about 0.1 eV, is highest (0.57) at −1.20 eV. Within 1.5 eV of the Fermi level it is lowest (0.21) at −0.15 eV."]}, "run_times": {"this_property": ["Our DFT code, r²SCAN single point with density of states (17 atoms, 6×6×6 k-mesh, 11×11×11 k-mesh for the density of states): 14 s on 16 vCPUs (AMD EPYC)."]}}